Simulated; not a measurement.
{"formula": "K3Tl(SO4)2", "space_group": "P-3m1", "property": "refractive index and optical absorption", "method": {"name": "r²SCAN by independent particles, moved to HSE06's gap, without excitons, local fields, phonons or spin–orbit coupling", "program": "dft", "known_error": "In our tests on 54 crystals with direct gaps over 1.2 eV, it missed the refractive index measured below the gap by 3% on average, while Abbe numbers were about a quarter too high, and absorption near the edge was often only half the measured."}, "notes": ["If p, d or f levels of Tl form a band edge, spin–orbit coupling mixes them, which can brighten a weak or forbidden transition, though not one that parity forbids, and can shrink the spread between polarisations.", "The onsets share the error of HSE06's gap. In our tests on 56 compounds of Tl, Pb or Bi, HSE06 without spin–orbit coupling missed the measured gap by 0.5 eV on average, and was usually too wide.", "The remaining notes are on the crystal's structure and ground state.", "The gap in r²SCAN is typically 20 to 30% too narrow, by our tests.", "With spin–orbit coupling a gap in r²SCAN is usually too narrow, so it needn't be nearer the real one than the gap without."], "caution": "Some of these results are doubtful; see the notes after them.", "structure": {"cell": {"a": 5.762, "c": 8.343}, "sites": [["K", "1a", 0, 0, 0], ["K", "2d", "1/3", "2/3", 0.2786], ["Tl", "1b", 0, 0, 0.5], ["S", "2d", "1/3", "2/3", 0.7988], ["O", "2d", "1/3", "2/3", 0.9746], ["O", "6i", 0.1929, 0.8071, 0.7375]], "relaxed_in": "r²SCAN", "starting_structure": "a calculated one, made by putting other elements into a structure from the Materials Project or the Crystallography Open Database and relaxing it with the learned potential PET-OMat"}, "values": {"refractive_index_at_long_wavelengths": 1.62, "electronic_permittivity": 2.62, "refractive_index_at_589_nm": 1.64, "refractive_index_at_589_nm_by_polarisation": {"across c": 1.63, "along c": 1.65}, "birefringence_at_long_wavelengths": 0.023, "birefringence_at_589_nm": 0.024, "abbe_number": 46, "onset_of_direct_absorption_at_1_per_μm_eV": 5.42, "onset_above_band_gap_eV": 0.11, "onset_of_direct_absorption_at_10_per_μm_eV": 5.5, "direct_absorption_at_589_nm_per_μm": 0, "efficiency_of_an_ideal_solar_cell_0.5_μm_thick_by_direct_absorption_percent": 0.0}, "ground_state": {"method": "r²SCAN", "program": "dft", "energy_above_hull_meV_per_atom": 47, "magnetic_order": "none"}, "notes_on_the_results": {"notes": ["Every transition is moved up by 0.91 eV, which makes the least direct gap 5.42 eV, as in HSE06. The band gap in HSE06 is 5.30 eV, and without phonons nothing is absorbed between the two.", "The transition across r²SCAN's least direct gap, at M, is weak: its Kane energy 2|p|²/m is 0.70 eV, as a mean over polarisations (1.0 across c and 0.02 along c). The first transition at that point whose mean Kane energy is 1 eV or more lies 2.42 eV higher. But absorption is strong just above that gap, so the transition across the least direct gap doesn't describe the edge.", "Some polarisation reaches 1 per μm at 5.42 eV, and at 5.79 eV all of them do, a spread of 0.38 eV. By axis, it is first reached at 5.42 eV across c and 5.79 eV along c.", "Up to 12 eV, the mean ε₂, smoothed by 0.1 eV, has 5 peaks, of which the lowest in energy and the most prominent are 1.0 at 5.6 eV, 1.5 at 7.0 eV, 3.4 at 7.8 eV and 2.1 at 10.2 eV.", "Spin–orbit coupling, which is left out, narrows the least direct gap by 0.24 eV, and may move the onsets by as much."]}, "run_times": {"this_property": ["HSE06 single point with band energies (14 atoms, 36 k-points, bands at 4 k-points): 19 s on 16 vCPUs (AMD EPYC).", "r²SCAN single point with independent-particle optics (14 atoms, 100 k-points, 99 bands, k·p interpolation between the k-points): 22 s on 4 vCPUs (Intel Xeon).", "r²SCAN single point with independent-particle optics (14 atoms, 100 k-points, 1 k-point for the optics, 30 empty bands): 19 s on 4 vCPUs (Intel Xeon).", "Together these used 7.8 vCPU-minutes."]}}